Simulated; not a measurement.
{"formula": "RbIO4", "space_group": "I4_1/a", "property": "point defect", "of": {"defect": "K on Rb's site"}, "method": {"name": "r²SCAN supercell at one k-point, searched from several starting structures in PBEsol, corrected for its size, and set against HSE06's band edges", "program": "VASP 6.6.1, with our DFT code for the band edges and the permittivity, and pydefect 0.10.1 for the correction"}, "notes": ["Charges from +2 to −2 were calculated, in a supercell of 60 atoms whose images lie 11.4 Å apart. There, at one mean-value k-point, away from Γ, VASP relaxed 17 defect structures with PBEsol, and then, with r²SCAN, the best at each charge that the defect held. A relaxation stops, often at its first step in the second functional, once it is predicted to gain under 4 meV more in the first or 8 meV in the second, and that gain is counted. One that runs out of steps may have up to 50 meV left. The size correction (after Kumagai and Oba) uses a static permittivity of 4.9 to 5.6 by axis.", "An electron that might trap itself beside it wasn't sought. Only the nearest neighbours are listed, so longer bonds may be left out. HSE06 often makes so wide a gap too narrow, by a few tenths of an eV or, in the widest, by over 2 eV, so levels may lie further from one edge or both than is given, and one just inside the true gap may be missed. The edges' error also passes into the formation energies of charged states, and of those with a shallow or localised carrier.", "The remaining notes are on the crystal's structure and ground state.", "The gap in r²SCAN is typically 20 to 30% too narrow, by our tests."], "caution": "Some of these results are doubtful; see the notes after them.", "values": {"host_band_gap_eV": 4.57, "stable_charges": [0], "further_charges_may_be_stable": true, "transition_levels": [], "formation_energy_with_fermi_level_at_valence_band_top_eV": {"0": -0.07}, "formation_energy_with_fermi_level_in_mid_gap_eV": -0.07, "growth_for_these_energies": {"chemical_potentials_from_elements_at_0_K_eV": {"K": -3.27, "Rb": -3.32}, "in_equilibrium_with": ["the phases into which the crystal would decompose, in its place", "solid RbIO₃ from the Materials Project", "solid KIO₃ from the Materials Project"]}}, "structure": {"origin_choice": 2, "cell": {"a": 5.954, "c": 12.894}, "sites": [["Rb", "4a", 0, 0.25, 0.125], ["I", "4b", 0, 0.25, 0.625], ["O", "16f", 0.1263, 0.0386, 0.7027]], "relaxed_in": "r²SCAN", "starting_structure": "a measured one from the Crystallography Open Database"}, "ground_state": {"method": "r²SCAN", "program": "our DFT code", "energy_above_hull_meV_per_atom": 93, "magnetic_order": "none"}, "notes_on_the_results": {"notes": ["Aligned by the mean electrostatic potential, HSE06's valence-band top lies 0.85 eV below r²SCAN's, and its conduction-band bottom 0.45 eV above r²SCAN's, whose gap is 3.27 eV with the supercell's settings. These values leave out spin–orbit coupling, which hardly changes the ground state's gap. Unless it is said below, a deep level stays put while those edges move, so its depth changes by that edge's shift.", "At a charge of 0, it has 8 O at 2.86 to 2.94 Å, where Rb had 8 O at 2.91 to 2.98 Å. At a charge of +1 the defect has the localised hole. 75% of its orbital is on one O, with 18% in all on two more O nearby. The first O's bond to I, of 1.78 Å, lengthens by 0.09 Å, its bond to Rb, of 2.92 Å, lengthens by 0.39 Å, and its bond to K, of 2.94 Å, lengthens by 0.38 Å. The O moves 0.30 Å relative to those neighbours.", "By these energies the crystal can't form from I₂ and O₂ at 1000 K and 1 bar (−1.06 eV for I and −1.10 eV for O), so, of the growths that its competing phases allow, the one that needs the least of those gases is taken, whether or not it is the best. These energies put the crystal 88 meV per atom above its competing phases of other formulas, so it is taken as level with them, which narrows the chemical potentials' range or fixes them.", "The following capture's numbers are only for information, and aren't settled, since the energy of one of its two charges isn't. At a charge of +1 the defect can capture an electron from the conduction-band bottom, which frees 3.47 eV. The atoms then move, by 8.5 amu^½ Å in mass-weighted distance, and give 1.85 eV to phonons, so the emission peaks at 1.62 eV. Of that relaxation, 0.33 eV is the correction for the cell's size, mostly for the ions' polarisation beyond it. The motion and its forces are only those within the cell. By the forces that set off that motion, the phonons' mean energy is 45 meV, and so the Huang–Rhys factor is 41. That makes the band 0.68 eV wide at half its height in the cold, and 0.81 eV at 300 K. The two states' parabolas cross 0.36 eV up, which is the classical barrier to capture without light. Any error in HSE06's gap passes into these energies.", "At a charge of 0 at least one starting structure didn't settle, or rearranged the whole cell, and is left out.", "These further numbers aren't settled. A state at a charge of +2 isn't counted, since this method can't put a further, loosely held hole on the same footing as the trapped first one. If it is counted, then by r²SCAN's own states, at +2, +1 and 0, without the trapped one, (+2/0) lies 0.61 eV above the valence-band top.", "A hole traps itself beside it by 1.10 eV, and in the perfect crystal by 1.09 eV, so the defect hardly binds it, and the energy and levels at a charge of +1 aren't counted.", "These numbers aren't settled, and are only for information. With the Fermi level at the valence-band top, the formation energy came out at −1.17 eV at a charge of +1. A localised carrier's energy is from an orbital of the distorted cell without it, and moves with its band edge from r²SCAN to HSE06. Counted from the valence-band top, the runs put the level (+1/0) at 1.10 eV.", "No growth is in equilibrium with so unstable a crystal. Its own atoms' chemical potentials are on average 0.09 eV higher than those that are used, and one element's may be many times that, which would shift the formation energies, but not the levels. When neutral it costs about nothing, so it mixes freely with the host."], "on_the_method": {"known_error": "This sort of defect wasn't checked systematically, but donors' levels deeper than 0.1 eV were 0.4 eV from measured ones on average, and anion vacancies' 0.6 eV; formation energies were 0.5 eV off for Schottky and Frenkel pairs, nearly all in halides, and a like calculation of neutral oxygen vacancies was 0.8 eV off."}}, "run_times": {"this_property": ["Our DFT code, r²SCAN single point (12 atoms, 36 k-points): 10 s on 4 vCPUs (Intel Xeon).", "Our DFT code, HSE06 single point with band energies (12 atoms, 32 k-points, bands at 1 k-point): 41 s on 16 vCPUs (Intel Xeon).", "Our DFT code, r²SCAN single point with band energies (12 atoms, 75 k-points, bands at 4 k-points): 18 s on 4 vCPUs (Intel Xeon).", "Our DFT code, r²SCAN DFPT Γ-point phonons, permittivity and Born charges with their ground state (12 atoms, 36 k-points, further k-points of its own for the field's response): 31 s on 16 vCPUs (Intel Xeon).", "pydefect, finite-size charge corrections, 18 runs: 2 s each on 4 vCPUs (Intel Xeon), summing to 36 s.", "Its runs, timed or not, include those on the perfect crystal, and any on an element, but not those behind its hull of competing phases."]}}